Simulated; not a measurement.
{"molecule": "GaMe2(hfac)", "what": "The cross section and rate for the ionisation of (hexafluoroacetylacetonato)dimethylgallium by electrons, with its polarisability, in the gas", "formula": "C7H7F6GaO2", "ligands": {"Me": "methyl", "hfac": "hexafluoroacetylacetonato"}, "about": "Each species is calculated as one molecule in vacuum, in its lowest form found. Molecules are chosen to fill series, and some have never been made.", "series": ["The ions of MMe2(hfac), in the gas", "The ions of GaMe2X, in the gas", "The ions of GaMeₙ(hfac), in the gas"], "method": {"structure": "The lowest form found of the neutral, a singlet, from starts that the learned potential OrbMol-v2 proposed. It was relaxed in ωB97X-D3(BJ), in PySCF.", "cross_section": "The binary-encounter-Bethe (BEB) model of Kim and Rudd (Phys. Rev. A 50, 3954), a formula with no fitted constant, on the binding and kinetic energies of Hartree–Fock orbitals from PySCF 2.15.1. Those are in def2-TZVP. The level with the largest share (99%) of the orbital that ωB97X-D3(BJ)'s ion lacks is moved to ωB97M-V's vertical ionisation energy, as is any that lies above that, and the others keep Hartree–Fock's energies, which are often too deep. The rates depend strongly on those levels, so they're rougher than the peak. It's the total over all the ions that a collision gives, but leaves out excitation followed by autoionisation. Orbitals of like energies are listed together. Atoms beyond Ne have that basis uncontracted, and SBKJC core potentials, after Huo and Kim (Chem. Phys. Lett. 319, 576). Ionisation from those cores is left out.", "on_G₀W₀'s_levels": "The same sum, on ωB97X-D3(BJ)'s orbitals in that basis, with their binding energies from PySCF's G₀W₀ (density-fitted, by analytic continuation), and with no level moved. Each estimates a band of the photoelectron spectrum, without spin–orbit coupling, though beyond about 20 eV a real band often breaks up into satellites. Levels that DFT puts deeper than 40 eV only keep DFT's energies, and are marked so. A level's make-up is Löwdin's, in the free atoms' orbitals.", "dipole_and_polarisability": "ωB97M-V without its VV10 term, in PySCF, with all electrons in x2c-TZVPPall and diffuse functions. The polarisability is the electronic part alone, from the dipole in small static fields."}, "checks_against_measurements": ["On 13 measured peak cross sections of main-group molecules (etchants, CO2 and halides of Si, Ga, Ge and Sn), BEB on Hartree–Fock's levels is off by a mean of 1.54 Å² (20.6%), and it misses the limits that were set beforehand (20% in values, 50% in their differences, and 85% of those with the right sign). Its mean signed error is -9.8%, and its largest is 3.71 Å². Its differences between related molecules are 38% off, and 10 of the 11 that are clearly not zero have the right sign. On those 13, BEB on G₀W₀'s levels is off by 22.7%, and misses the limits too. On 7 more (alcohols, oxides of nitrogen and C2H2), which are too few to judge, the two are off by 12.5% and 20.6%, or 16.1% and 19.5% with a rough value for SiMe4.", "The rates, and the cross sections away from the peak, aren't checked.", "On 240 measured photoelectron bands up to 20 eV, of 50 small closed-shell molecules with no metal (matched in order), G₀W₀ is off by a mean of 0.24 eV (1.6%) and at most 1.0 eV, which passes the limit of 3% that was set beforehand. On 58 measured first bands of closed shells, many with heavy atoms, G₀W₀ is off by a mean of 0.15 eV (1.3%) and at most 0.5 eV, which passes the limit of 3% that was set beforehand. Radicals' aren't checked.", "On 16 measured polarisabilities (of hydrides, halides, three metallocenes and OsO4), ωB97M-V is off by a mean of 0.31 Å³ (3.6%), which passes the limit of 6% that was set beforehand, as do its trends. It had no case like this one, so this counts as unchecked."], "vertical_ionisation_energy_eV": {"ωB97M-V": 9.62, "PBE0-D3(BJ)": 9.29, "r²SCAN-D4": 9.09, "B2GP-PLYP-D3(BJ)": 9.71}, "Hartree–Fock_orbitals_[binding_eV,kinetic_eV,electrons]": [[10.4, 41.4, 2, "moved to the ionisation energy"], [11.3, 33.3, 2], [12.8, 41.7, 2], [13.3, 68.8, 2], [14.8, 26.6, 8], [15.2, 54.7, 2], [16.1, 55.7, 2], [17.1, 60.6, 2], [17.2, 50.2, 2], [17.4, 71.6, 2], [18.3, 94.6, 4], [18.7, 89.0, 8], [19.1, 59.1, 2], [19.4, 74.0, 2], [19.9, 83.3, 6], [20.3, 73.9, 2], [21.5, 60.1, 2], [21.7, 66.7, 2], [23.0, 74.9, 8], [24.1, 60.6, 2], [25.1, 37.3, 4], [25.2, 69.3, 2], [27.5, 68.4, 2], [28.6, 68.3, 2], [30.5, 55.8, 2], [31.9, 345.2, 10], [39.4, 71.8, 4], [45.1, 105.1, 8], [47.7, 91.1, 4], [123.0, 166.7, 6], [178.9, 88.5, 2], [307.4, 435.9, 10], [314.0, 436.5, 4], [560.9, 794.4, 4], [717.3, 1013.4, 12]], "BEB_cross_section_Å²": {"10 eV": 0.0452, "12 eV": 0.36, "15 eV": 1.25, "20 eV": 4.32, "30 eV": 11.2, "50 eV": 18.8, "70 eV": 21.7, "100 eV": 22.8, "200 eV": 20.2, "500 eV": 13.1, "1000 eV": 8.28}, "its_peak": {"eV": 101, "Å²": 22.8}, "BEB_rate_coefficient_for_Maxwellian_electrons_m³_per_s": {"kT = 2 eV": {"value": 2.3e-16, "with_the_methods'_highest_and_lowest_ionisation_energies": [2.2e-16, 2.9e-16]}, "kT = 3 eV": {"value": 2.1e-15, "with_the_methods'_highest_and_lowest_ionisation_energies": [2.1e-15, 2.4e-15]}, "kT = 5 eV": {"value": 1.7e-14, "with_the_methods'_highest_and_lowest_ionisation_energies": [1.7e-14, 1.8e-14]}, "kT = 10 eV": {"value": 1.1e-13, "with_the_methods'_highest_and_lowest_ionisation_energies": [1.1e-13, 1.1e-13]}}, "on_G₀W₀'s_levels": {"G₀W₀_levels_[binding_eV,kinetic_eV,electrons,make-up]": [[9.8, 45.9, 2, "64% C 2p, 25% O 2p"], [10.8, 36.5, 2, "69% C 2p"], [11.5, 72.3, 2, "62% O 2p, 21% C 2p"], [11.8, 52.5, 2, "43% C 2p, 29% O 2p"], [13.4, 55.4, 2, "39% O 2p, 30% C 2p"], [14.1, 27.5, 8, "58% C 2p, 37% H 1s"], [14.4, 65.3, 2, "55% O 2p, 23% F 2p"], [15.2, 75.6, 4, "56% F 2p, 20% C 2p"], [15.6, 81.3, 2, "72% F 2p"], [15.7, 96.1, 4, "99% F 2p"], [16.2, 87.2, 6, "87% F 2p"], [16.3, 67.5, 2, "52% F 2p, 25% C 2p"], [17.1, 54.8, 2, "33% F 2p, 27% C 2p"], [17.2, 80.4, 8, "87% F 2p"], [17.6, 66.8, 2, "43% O 2p, 29% C 2p"], [18.9, 63.7, 2, "35% C 2p, 35% F 2p"], [19.0, 58.5, 2, "37% O 2p"], [20.7, 76.2, 8, "71% F 2p"], [21.3, 62.4, 2, "41% F 2p, 35% C 2p"], [22.0, 44.0, 2, "49% C 2s, 37% H 1s"], [22.3, 49.4, 2, "44% C 2s, 33% H 1s"], [22.3, 73.5, 2, "47% F 2p, 24% C 2p"], [24.1, 70.5, 2, "33% F 2p, 22% C 2s"], [24.9, 109.7, 2, "26% C 2p, 22% C 2s"], [26.0, 57.7, 2, "47% C 2s, 29% C 2p"], [26.0, 341.3, 8, "96% Ga 3d"], [26.2, 298.2, 2, "82% Ga 3d"], [33.2, 72.1, 4, "56% O 2s"], [38.5, 105.4, 8, "82% F 2s"], [40.1, 89.3, 4, "68% F 2s, 21% C 2s", "DFT's"], [105.1, 165.6, 6, "100% Ga 3p", "DFT's"], [156.0, 87.9, 2, "99% Ga 3s", "DFT's"], [281.2, 435.5, 10, "99% C 1s", "DFT's"], [287.1, 435.9, 4, "100% C 1s", "DFT's"], [524.3, 793.8, 4, "100% O 1s", "DFT's"], [675.3, 1012.8, 12, "100% F 1s", "DFT's"]], "BEB_cross_section_Å²": {"10 eV": 0.0215, "12 eV": 0.417, "15 eV": 1.74, "20 eV": 6.06, "30 eV": 14.3, "50 eV": 22.8, "70 eV": 25.9, "100 eV": 26.8, "200 eV": 23.4, "500 eV": 15.1, "1000 eV": 9.53}, "its_peak": {"eV": 97, "Å²": 26.8}, "BEB_rate_coefficient_for_Maxwellian_electrons_m³_per_s": {"kT = 2 eV": 2.9e-16, "kT = 3 eV": 2.8e-15, "kT = 5 eV": 2.2e-14, "kT = 10 eV": 1.4e-13}, "agreement": "Its first level, at 9.80 eV, is 2% above ωB97M-V's vertical ionisation energy. Its peak is 18% above that on Hartree–Fock's levels, and its rate at kT = 3 eV is 33% above theirs."}, "in_ωB97M-V": {"dipole_moment_D": 0.64, "mean_polarisability_Å³": 18.7}, "atoms_in_ωB97X-D3(BJ)_Å": "Ga 0.000 0.000 0.000; C -0.425 -0.669 -1.783; H -0.056 0.025 -2.554; H -1.513 -0.776 -1.912; H 0.035 -1.654 -1.961; C -0.283 -0.649 1.819; H 0.192 -1.631 1.971; H 0.142 0.054 2.551; H -1.357 -0.757 2.033; F 0.135 5.324 0.028; C -0.660 4.243 0.022; F -1.450 4.315 -1.059; F -1.433 4.289 1.115; C 0.138 2.919 -0.002; O -0.599 1.901 0.014; C 1.538 2.968 -0.042; C 2.305 1.796 -0.082; C 3.846 1.914 -0.152; F 4.266 3.188 -0.102; F 4.290 1.377 -1.298; F 4.405 1.252 0.869; O 1.900 0.606 -0.078; H 2.037 3.933 -0.050", "run_times": ["ωB97X-D3(BJ) relaxations of a neutral species, with its vibrations, and its single points in four functionals and with spin–orbit coupling, and its ions at that structure, its Hartree–Fock orbitals and its dipole in small fields, in PySCF (23 atoms): 2,379 s on 16 vCPUs (AMD EPYC).", "ωB97X-D3(BJ) single points of a neutral and its cation, with the neutral's Hartree–Fock orbitals and G0W0 levels, in PySCF (23 atoms): 872 s on 16 vCPUs (AMD EPYC)."]}